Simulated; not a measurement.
{"formula": "Cs2TcI4Br2", "space_group": "C2/m", "property": "refractive index and optical absorption", "method": {"name": "r²SCAN+rVV10 by independent particles, moved to HSE06's gap, without excitons, local fields, phonons or spin–orbit coupling", "program": "dft", "known_error": "We have no test on magnets, and in our tests on 54 other crystals with direct gaps over 1.2 eV, it missed the refractive index measured below the gap by 3% on average."}, "notes": ["In a magnet one shift for all transitions is crude, and those within an ion's own shell, which colour many such crystals, are missing. If p, d or f levels of I form a band edge, spin–orbit coupling mixes them, which can brighten a weak or forbidden transition, though not one that parity forbids, and can shrink the spread between polarisations.", "Spin–orbit coupling, which is left out, may change the gap and this spectrum.", "The onsets share the error of HSE06's gap. In our one test on a magnet of a 4d or 5d metal HSE06's gap was about 2 eV wider than the measured one, and in 44 magnetic insulators of 3d metals it missed by 0.7 eV on average.", "The remaining notes are on the crystal's structure and ground state.", "Without a U, the gap in r²SCAN+rVV10 of a compound with moments on an open d shell can be several times too narrow.", "r²SCAN+rVV10 can choose the wrong magnetic order, or give one to a crystal that really has none."], "caution": "Some of these results are doubtful; see the notes after them.", "structure": {"cell": {"a": 13.645, "b": 7.841, "c": 6.792, "beta": 105.46}, "sites": [["Cs", "4i", 0.356, 0, 0.2193], ["Tc", "2a", 0, 0, 0], ["I", "8j", 0.111, 0.2457, 0.2531], ["Br", "4i", 0.1275, 0, 0.7926]], "relaxed_in": "r²SCAN+rVV10", "starting_structure": "a calculated one from the Alexandria database"}, "values": {"refractive_index_at_long_wavelengths": 2.24, "electronic_permittivity": 5.0, "refractive_index_at_589_nm": 2.84, "refractive_index_at_589_nm_by_polarisation": {"at 28° from a": 2.41, "at 44° from c": 2.69, "along b": 3.34}, "birefringence_at_long_wavelengths": 0.177, "birefringence_at_589_nm": 0.933, "abbe_number": null, "onset_of_direct_absorption_at_1_per_μm_eV": 2.09, "onset_above_band_gap_eV": 0.23, "onset_of_direct_absorption_at_10_per_μm_eV": 2.2, "direct_absorption_at_589_nm_per_μm": 1.6, "efficiency_of_an_ideal_solar_cell_0.5_μm_thick_by_direct_absorption_percent": 19.2}, "ground_state": {"method": "r²SCAN+rVV10", "program": "dft", "energy_above_hull_meV_per_atom": 39, "magnetic_order": "antiferromagnetic"}, "notes_on_the_results": {"notes": ["Every transition is moved up by 0.66 eV, which makes the least direct gap 1.89 eV, as in HSE06. The band gap in HSE06 is 1.86 eV, and without phonons nothing is absorbed between the two.", "The transition across r²SCAN+rVV10's least direct gap is forbidden or nearly so: its Kane energy 2|p|²/m is under 0.01 eV. The first transition at that point whose mean Kane energy is 1 eV or more lies 1.87 eV higher.", "Some polarisation reaches 1 per μm at 2.08 eV, and at 2.20 eV all of them do, a spread of 0.13 eV. The first polarisation lies along b and the last at 23° from a, 89° apart.", "Up to 9 eV, the mean ε₂, smoothed by 0.1 eV, has peaks of 4.3 at 3.5 eV, 2.6 at 5.0 eV, 2.3 at 5.7 eV and 4.9 at 7.7 eV.", "Light of 589 nm lies above the direct gap, so the index there is the real part of a complex one, which we haven't tested and which can change fast with the wavelength. The mean index rises by 0.0862 from 656 to 486 nm, for an Abbe number of 21.5, which doesn't count, since the crystal absorbs at or near those wavelengths.", "Sunlight (AM1.5G) offers 17.9 mA/cm² above the band gap of 1.86 eV, of which a film 500 nm thick on a mirror, with no reflection at its front, absorbs 13.4. With only the radiative loss of a perfect absorber with that gap, a film's efficiency would be 19.2%."]}, "run_times": {"this_property": ["HSE06 single point with band energies (18 atoms, 12 k-points, bands at 8 k-points, spin-polarised): 1.8 min on 32 vCPUs (Intel Xeon).", "r²SCAN+rVV10 single point with independent-particle optics (18 atoms, 72 k-points, 36-point k-mesh for the optics, 242 bands, k·p interpolation between the k-points, spin-polarised): 2.9 min on 16 vCPUs (Intel Xeon).", "r²SCAN+rVV10 single point with independent-particle optics (18 atoms, 72 k-points, 1 k-point for the optics, 42 empty bands, spin-polarised): 2.8 min on 16 vCPUs (Intel Xeon).", "Together these used 2.5 vCPU-hours."]}}